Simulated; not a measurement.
{"formula": "CaIn2F8", "space_group": "C2/m", "property": "phonon spectrum", "method": {"name": "harmonic phonons by finite displacements in r²SCAN", "program": "Our DFT code for the forces and phonopy 4.13 for the interpolation, with our own scripts for the force constants and sums", "known_error": "In our tests of r²SCAN, 11 of 136 crystals with a measured structure had an imaginary mode, and in 7 crystals whose lowest mode was at 20i to 73i cm⁻¹, VASP's lay within 9 cm⁻¹ of it."}, "notes": ["The force constants are from frozen waves at 9 distinct wavevectors, on a superlattice that is at least 13 Å across.", "The LO–TO splitting is from Born charges and ε∞ found by perturbation theory in our DFT code with r²SCAN.", "The optical frequencies at Γ are without the shift of the longitudinal modes.", "The zone's boundary is listed only where a wave doubles the cell.", "The dispersion's lines are in the reciprocal axes of the conventional cell, and run from Γ up to the wave that doubles the primitive cell. A point with * is interpolated, which is least sure for the lowest branches, and can make a real mode imaginary. At ζ = 0 the longitudinal modes have their shift for that direction. A mode with * that lies below the lowest calculated one may be the interpolation's own error.", "A negative frequency is an imaginary one.", "Wavevectors q are in the reciprocal axes of the conventional cell. After ≡ comes the shortest equivalent one.", "The remaining notes are on the crystal's structure and ground state.", "The gap of a halide in r²SCAN is typically 25 to 35% too narrow, by our tests."], "caution": "Some of these results are doubtful; see the notes after them.", "structure": {"cell": {"a": 6.583, "b": 9.733, "c": 4.075, "beta": 102.3}, "sites": [["Ca", "2a", 0, 0, 0], ["In", "4h", 0, 0.3213, 0.5], ["F", "4g", 0, 0.2434, 0], ["F", "4i", 0.3771, 0, 0.202], ["F", "8j", 0.1911, 0.1337, 0.5791]], "relaxed_in": "r²SCAN", "starting_structure": "a calculated one from the Alexandria database"}, "values": {"has_imaginary_modes": true, "most_imaginary_frequency_cm-1": -83, "most_imaginary_at": "Γ", "highest_frequency_cm-1": 529, "optical_frequencies_at_gamma_cm-1": [-83, 92, 105, 139, 169, 182, 184, 193, 202, 210, 212, 240, 256, 277, 282, 285, 285, 296, 314, 332, 349, 363, 365, 388, 401, 434, 448, 451, 458, 488], "highest_longitudinal_frequency_at_gamma_cm-1": 513, "frequencies_at_zone_boundary_cm-1": {"q = (1, 0, 0) ≡ (0, 1, 0)": [-82, 29, 50, 70, 101, 117, 143, 164, 172, 191, 195, 197, 215, 228, 232, 235, 250, 280, 290, 292, 319, 335, 343, 375, 381, 385, 405, 418, 438, 453, 454, 476, 494], "q = (1/2, 1/2, 0)": [-80, 68, 78, 88, 112, 132, 139, 143, 152, 186, 188, 195, 219, 234, 238, 258, 273, 277, 282, 285, 316, 323, 328, 344, 391, 405, 409, 418, 428, 458, 460, 483, 491], "q = (1, 0, 1/2) ≡ (0, 1, 1/2)": [-67, 51, 74, 104, 125, 127, 127, 145, 151, 166, 188, 198, 218, 226, 240, 243, 263, 294, 302, 304, 312, 349, 351, 361, 365, 375, 394, 395, 396, 427, 449, 486, 529], "q = (1/2, 1/2, 1/2)": [39, 70, 81, 101, 111, 123, 152, 158, 167, 170, 184, 191, 220, 232, 245, 247, 262, 278, 284, 298, 301, 325, 342, 343, 363, 385, 388, 416, 425, 428, 433, 513, 517], "q = (0, 0, 1/2)": [47, 67, 72, 82, 96, 116, 166, 175, 176, 197, 210, 215, 217, 241, 250, 253, 257, 287, 293, 298, 304, 308, 332, 337, 355, 375, 385, 393, 425, 429, 451, 497, 523]}, "dispersion_cm-1": {"(ζ, 0, 0)": {"ζ = 0": [-83, 0, 0, 0, 92, 105, 158, 171, 182, 184, 193, 210, 212, 240, 247, 271, 277, 282, 285, 296, 298, 332, 349, 358, 363, 365, 388, 434, 446, 451, 458, 488, 489], "ζ = 1/2*": [-79, 45, 73, 83, 122, 123, 134, 157, 163, 178, 181, 208, 209, 243, 246, 252, 254, 285, 286, 294, 317, 318, 324, 368, 369, 394, 405, 424, 435, 459, 460, 475, 499], "ζ = 1": [-82, 29, 50, 70, 101, 117, 143, 164, 172, 191, 195, 197, 215, 228, 232, 235, 250, 280, 290, 292, 319, 335, 343, 375, 381, 385, 405, 418, 438, 453, 454, 476, 494]}, "(0, ζ, 0)": {"ζ = 0": [-83, 0, 0, 0, 92, 105, 139, 169, 184, 187, 193, 202, 210, 235, 240, 256, 277, 282, 285, 290, 314, 332, 349, 358, 363, 388, 401, 434, 448, 451, 458, 474, 489], "ζ = 5/12*": [-84, -5, 31, 86, 97, 108, 130, 159, 167, 192, 197, 205, 212, 239, 241, 248, 264, 271, 279, 295, 318, 334, 351, 361, 372, 388, 406, 423, 449, 450, 453, 478, 490], "ζ = 1/2*": [-84, 8, 36, 94, 100, 111, 130, 151, 167, 192, 199, 207, 214, 238, 238, 245, 260, 270, 280, 296, 320, 334, 348, 362, 375, 389, 409, 419, 447, 450, 453, 478, 491], "ζ = 1": [-82, 29, 50, 70, 101, 117, 143, 164, 172, 191, 195, 197, 215, 228, 232, 235, 250, 280, 290, 292, 319, 335, 343, 375, 381, 385, 405, 418, 438, 453, 454, 476, 494]}, "(0, 0, ζ)": {"ζ = 0": [0, 0, 0, 62, 92, 105, 161, 181, 182, 184, 193, 207, 210, 212, 240, 277, 282, 282, 285, 296, 313, 332, 349, 351, 363, 365, 388, 404, 434, 451, 458, 488, 510], "ζ = 1/4*": [38, 54, 81, 85, 111, 130, 131, 153, 167, 201, 202, 209, 222, 225, 233, 267, 270, 276, 285, 301, 309, 334, 348, 351, 353, 374, 383, 404, 419, 433, 454, 504, 513], "ζ = 1/2": [47, 67, 72, 82, 96, 116, 166, 175, 176, 197, 210, 215, 217, 241, 250, 253, 257, 287, 293, 298, 304, 308, 332, 337, 355, 375, 385, 393, 425, 429, 451, 497, 523]}}, "density_of_states": {"bin_width_cm-1": 40, "percent_of_modes": [1, 5, 9, 8, 9, 10, 11, 9, 9, 9, 9, 4, 5, 1], "percent_imaginary": 1.6}, "mean_frequency_cm-1": null, "zero_point_energy_meV_per_atom": null, "vibrational_entropy_J_per_K_mol_atoms": null, "isochoric_heat_capacity_J_per_K_mol_atoms": null}, "ground_state": {"method": "r²SCAN", "program": "our DFT code", "energy_above_hull_meV_per_atom": 31, "magnetic_order": "none"}, "notes_on_the_results": {"notes": ["There are imaginary modes at 4 of the 9 wavevectors that were calculated. The lowest calculated mode is 83i cm⁻¹ at Γ. It has 87% of its kinetic energy on Ca and 11% on F, and moves the atoms mostly along c. Ca moves furthest. So the crystal would distort at 0 K, unless zero-point motion prevents it. Heat can make such a structure stable, which harmonic phonons can't show.", "The sums over the modes don't count as values, since they need every mode to be real. With every imaginary mode, which is 1.6% of all, taken as a real one of the same size, the sums over the zone give a mean frequency of 267 cm⁻¹, a zero-point energy of 49.6 meV per atom, and at 298 K an entropy of 24.7 and a heat capacity of 21.3 J/(K·mol of atoms)."]}, "run_times": {"this_property": ["Our DFT code, r²SCAN single point, 23 runs (11 atoms, 128 k-points): 14 to 23 s each on 4 vCPUs (Intel Xeon), summing to 7.2 min.", "Our DFT code, r²SCAN single point, 102 runs: from 5 s (22 atoms, 64 k-points) to 79 s (44 atoms, 32 k-points) on 16 vCPUs, summing to 28 min.", "Our DFT code, r²SCAN DFPT permittivity and Born charges with their ground state (11 atoms, 80 k-points, further k-points of its own for the field's response): 16 s on 16 vCPUs (Intel Xeon).", "phonopy, phonon spectrum and thermal properties from given force constants (11 atoms): 4 s on 4 vCPUs (AMD EPYC).", "phonopy, phonon density of states from given force constants (11 atoms): 3 s on 4 vCPUs (AMD EPYC).", "phonopy, phonon dispersion from given force constants (11 atoms): 2 s on 4 vCPUs (AMD EPYC).", "Together these used 7.9 vCPU-hours."]}}